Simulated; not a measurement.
{"formula": "Zn2In2Se5", "space_group": "R3m", "property": "orbital make-up of the electronic states", "method": {"name": "r²SCAN+rVV10, with Löwdin's projections of the states", "program": "our DFT code", "known_error": "In our tests on 61 crystals, our DFT code and VASP agreed within 0.05 eV on a centre and 1 point on a share nine times in ten, but another choice of orbitals often changes a share by 10 to 60% of itself, and typically moves a centre by 0.1 eV, or by 0.3 for an early metal's d and 0.7 for a metal's p."}, "notes": ["Our DFT code projects the states on free atoms' orbitals, made orthogonal by Löwdin's method, and our own script averages over energy, so counts and shares are approximate.", "A shell's centre is the mean energy of the middle 80% of its filled states, over all its element's atoms, and its marks are the means around their 10% and 90% points. Its count includes its share of the bonds, so a formally empty shell has one too.", "In our tests against measurement (in arXiv:1505.05245 and arXiv:2007.11150), r²SCAN put the d states of Zn and Cd 1.6 to 3.2 eV too high.", "Energies are from the valence-band top, and states are counted down to −17 eV. A shell may have gaps between its marks, so its centre is a mean and needn't be a level. Weight in a distant band can pull a mark far out, and the centre too.", "The shares of the highest filled and the lowest empty state are means over any states that are degenerate with them. Those within 0.3 eV can differ, since a flatter band nearby can outweigh that state.", "The rest of the states lies in shells that aren't named, such as most elements' outer s, or in no orbital, as between the atoms. Most metals' empty p shells aren't projected on, so their neighbours' counts and shares take in part of that weight.", "These states are calculated without spin–orbit coupling, which would split In 5p and Se 4p."], "caution": "The crystal's structure or ground state is in some doubt; see the notes after the results.", "structure": {"cell": {"a": 4.03, "c": 48.187}, "sites": [["Zn", "3a", 0, 0, 0], ["Zn", "3a", 0, 0, 0.1702], ["In", "3a", 0, 0, 0.406], ["In", "3a", 0, 0, 0.5856], ["Se", "3a", 0, 0, 0.0967], ["Se", "3a", 0, 0, 0.2236], ["Se", "3a", 0, 0, 0.3519], ["Se", "3a", 0, 0, 0.4888], ["Se", "3a", 0, 0, 0.9512]], "relaxed_in": "r²SCAN+rVV10", "starting_structure": "a calculated one from the Alexandria database"}, "values": {"filled_shells": {"Zn 3d": {"electrons_per_atom": 10.0, "centre_eV": -7.01, "lower_mark_eV": -8.1, "upper_mark_eV": -5.9}, "In 5s": {"electrons_per_atom": 1.0, "centre_eV": -6.9, "lower_mark_eV": -13.0, "upper_mark_eV": -4.2}, "In 5p": {"electrons_per_atom": 1.6, "centre_eV": null, "lower_mark_eV": null, "upper_mark_eV": -2.3}, "Se 4p": {"electrons_per_atom": 4.8, "centre_eV": -3.19, "lower_mark_eV": -6.2, "upper_mark_eV": -0.9}}, "shares_within_0.3_eV_of_the_valence_band_top_percent": {"Se 4p": 89, "Zn 3d": 6, "the rest": 4}, "shares_within_0.3_eV_of_the_conduction_band_bottom_percent": {"Se 4p": 36, "In 5s": 31, "In 5p": 2, "Zn 3d": 1, "the rest": 31}, "shares_of_the_highest_filled_state_percent": {"Se 4p": 90, "Zn 3d": 6, "the rest": 3}, "shares_of_the_lowest_empty_state_percent": {"In 5s": 35, "Se 4p": 26, "the rest": 39}}, "ground_state": {"method": "r²SCAN+rVV10", "program": "our DFT code", "energy_above_hull_meV_per_atom": 72, "magnetic_order": "none"}, "notes_on_the_results": {"notes": ["Part of In 5p lies far down, among the s bands, which pull its lower mark down to −14.1 eV, and can pull its centre too, which comes out at −6.41 eV, so neither is given as a value.", "The remaining notes are on the crystal's structure and ground state.", "In r²SCAN+rVV10, a gap as narrow as this crystal's is often half the real one, or less."]}, "run_times": {"this_property": ["Our DFT code, r²SCAN+rVV10 single point with density of states (9 atoms, 9×9×9 k-mesh, 16×16×16 k-mesh for the density of states): 66 s on 16 vCPUs (AMD EPYC)."]}}